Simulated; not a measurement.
{"formula": "CsH2TeCl8", "space_group": "P-1", "property": "orbital make-up of the electronic states", "method": {"name": "r²SCAN+rVV10, with Löwdin's projections of the states", "program": "our DFT code", "known_error": "In our tests on 61 crystals, our DFT code and VASP agreed within 0.05 eV on a centre and 1 point on a share nine times in ten, but another choice of orbitals often changes a share by 10 to 60% of itself, and typically moves a centre by 0.1 eV, or by 0.3 for an early metal's d and 0.7 for a metal's p."}, "notes": ["Our DFT code projects the states on free atoms' orbitals, made orthogonal by Löwdin's method, and our own script averages over energy, so counts and shares are approximate.", "A shell's centre is the mean energy of the middle 80% of its filled states, over all its element's atoms, and its marks are the means around their 10% and 90% points. Its count includes its share of the bonds, so a formally empty shell has one too.", "Energies are from the Fermi level, and states are counted down to −12 eV, or −17 for Cs 5p, Te 5s, Te 5p and Cl 3p. A shell may have gaps between its marks, so its centre is a mean and needn't be a level. Weight in a distant band can pull a mark far out, and the centre too.", "Densities of states are of both spins, and are converged to about 5%, except beside narrow peaks and in dips. Those at the Fermi level are averaged over about 0.1 eV, so beside a steep edge they take in its tail.", "The empty d shell of Cs isn't projected on, though those of Ca, Sr and Ba are. So the other atoms' figures take in part of that weight, and can read up to about a fifth higher than they would beside one of those three.", "The rest of the states lies in shells that aren't named, such as most elements' outer s, or in no orbital, as between the atoms. Most metals' empty p shells aren't projected on, so their neighbours' counts and shares take in part of that weight.", "These states are calculated without spin–orbit coupling, which would split Cs 5p and Te 5p."], "caution": "The crystal's structure or ground state is in some doubt; see the notes after the results.", "values": {"filled_shells": {"Cs 5p": {"electrons_per_atom": 6.0, "centre_eV": -6.75, "lower_mark_eV": -6.8, "upper_mark_eV": -6.2}, "H 1s": {"electrons_per_atom": 0.4, "centre_eV": -5.78, "lower_mark_eV": -6.1, "upper_mark_eV": -5.3}, "Te 5s": {"electrons_per_atom": 1.8, "centre_eV": -12.13, "lower_mark_eV": -16.6, "upper_mark_eV": -3.5}, "Te 5p": {"electrons_per_atom": 2.6, "centre_eV": null, "lower_mark_eV": null, "upper_mark_eV": -5.2}, "Cl 3p": {"electrons_per_atom": 5.4, "centre_eV": -2.42, "lower_mark_eV": -5.3, "upper_mark_eV": -1.3}}, "states_at_the_fermi_level_per_eV_per_atom": 0.7, "mean_states_per_eV_per_atom_in_ranges_from_the_fermi_level": {"−1.5 to 0 eV": 0.45, "−0.3 to 0 eV": 0.28, "0 to 0.3 eV": 0.27, "0 to 1.5 eV": 0.055}, "shares_at_the_fermi_level_percent": {"Cl 3p": 78, "Te 5s": 21, "the rest": 1}, "states_at_the_fermi_level_per_eV_per_atom_of_its_element": {"H 1s": 0.002, "Te 5s": 1.74, "Te 5p": 0.005, "Cl 3p": 0.82}}, "structure": {"cell": {"a": 6.29, "b": 6.414, "c": 8.906, "alpha": 60.53, "beta": 91.04, "gamma": 81.47}, "sites": [["Cs", "1a", 0, 0, 0], ["H", "2i", 0.6061, 0.5414, 0.2716], ["Te", "1b", 0, 0, 0.5], ["Cl", "2i", 0.1032, 0.3151, 0.2264], ["Cl", "2i", 0.311, 0.0149, 0.6607], ["Cl", "2i", 0.223, 0.6842, 0.4578], ["Cl", "2i", 0.4538, 0.3259, 0.894]], "relaxed_in": "r²SCAN+rVV10", "starting_structure": "a calculated one from the Alexandria database"}, "ground_state": {"method": "r²SCAN+rVV10", "program": "our DFT code", "energy_above_hull_meV_per_atom": 31, "magnetic_order": "none"}, "notes_on_the_results": {"notes": ["Part of Te 5p lies far down, among the s bands, which pull its lower mark down to −15.1 eV, and can pull its centre too, which comes out at −7.11 eV, so neither is given as a value.", "Within 1.5 eV of the Fermi level the density of states, per eV and atom and averaged over about 0.1 eV, is highest (1.64) at −1.45 eV. It stays above half of that from −2.43 to −1.12 eV, which reaches beyond those 1.5 eV. Within 1.5 eV of the Fermi level it is lowest (0.000) at the upper end of that range.", "The remaining notes are on the crystal's structure and ground state.", "The crystal's relaxation moved far from the starting structure.", "The crystal's strongest bonds, judged by their lengths, formed layers before its relaxation, and now form a three-dimensional network.", "The ground state's Fermi level lies about 0.2 eV above a gap of about 0.9 eV, with 1 electron between them for every 12 atoms, and about 0.1 eV below a gap of about 3.2 eV, with 1 hole between them for every 12 atoms.", "By the formula's charges, its Te has a partly filled s shell, so in the real crystal those ions may split into two valences and open a gap. In our tests BaBiO₃, SrBiO₃ and BiO₂ were metals with one Bi site, but had gaps in lower forms with two."]}, "run_times": {"this_property": ["Our DFT code, r²SCAN+rVV10 single point with density of states (12 atoms, 180 k-points, 1,089-point k-mesh for the density of states): 86 s on 16 vCPUs (Intel Xeon)."]}}